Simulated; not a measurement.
{"property": "capture of carriers at a defect's level", "host": "diamond", "formula": "C", "space_group": "Fd-3m", "defect": "Ge on a site of C next to N on a site of C", "symbol": "Ge_C–N_C", "level": "(0/-1)", "series": ["Capture at the levels of Ge_C–N_C in diamond", "Capture at the (0/-1) level of Ge_C in diamond, alone and with a neighbouring defect", "Capture at the (0/-1) level of N_C in diamond, alone and with a neighbouring defect"], "method": "Every value is calculated by DFT, and not measured, in our plane-wave PAW DFT code. Each is under its method's name: the screened hybrid HSE06; DD-r²SCAN, which is r²SCAN with a share of 1/ε∞ = 0.173 of unscreened exact exchange; the middle-range hybrid HISS; or plain r²SCAN, whose gap is too narrow. The cell has 216 sites, on r²SCAN's lattice, with a shifted 2×2×2 k-mesh and smooth cutoffs centred on 480 eV (HSE06 and HISS) and 510 eV (DD-r²SCAN and r²SCAN). Each charge's start came from a search of many sites, shapes and spins in r²SCAN and HSE06, on an earlier build. HSE06 relaxed those starts. To find two states that a downhill path joins, one charge's structure is then given the other charge and relaxed. Each method relaxed both states at those spins, and followed each along the line through the minima, with closed shells kept unpolarised. Lower electronic states were searched for at both minima's structures, and not at the other points. The points take a looser SCF tolerance than the default, which moved a test's energy by under 0.2 meV. Where the carrier leaves its orbital on the defect, the difference of the two curves is extended as a straight line. Levels have Kumagai and Oba's correction (Phys. Rev. B 89, 195205), and count from that method's own band edges. Cross-sections follow Alkauskas, Yan and Van de Walle (Phys. Rev. B 90, 075202), on each method's anharmonic curves. All take HSE06's electron–phonon coupling with the bands within 26 meV of the edge, uncorrected for the cell's charge, and a point charge's Sommerfeld factor at HSE06's harmonic mean mass. That analysis is by our own code. There is no spin–orbit coupling, dispersion term, vibrational entropy or narrowing of the gap by vibrations.", "lab_check": {"result": "This kind missed most of the marks that were set before it was compared with measurements. Only its levels passed. The figures are HSE06's, mostly for Si, Ge and GaN, and no gate oxide or silicon nitride was checked.", "levels": "Passed in HSE06 and DD-r²SCAN, and missed in the other two. 55 of 57 were found, and missed by 0.13 eV on average (10% of the gap), and by up to 0.67. DD-r²SCAN's missed by 0.13, HISS's by 0.18 and r²SCAN's by 0.28. Differences within a host missed by 0.14 eV, which is 90% of their mean size, though those over 0.2 eV had the right sign in 93% of pairs. The only three in oxides (Ga₂O₃ and ZnO) were all about 0.4 eV too shallow (34 to 71% of their depth). HSE06's gaps of GaN and AlN are 8% too narrow, and the other hybrids' 5 to 16% too wide. Oxides' gaps may be further off.", "relaxation_energies": "Missed. 20 were too large by 0.17 eV on average (53% of the measured mean), as an offset and not a factor, and the other hybrids' were larger still. In GaN about 0.07 eV of that comes from how the measured ones are defined. Changes within a host were good to 28%, and those over 0.1 eV had the right sign in 96% of pairs. Ten phonon energies were 37% too low, largely as they leave out the ions beyond the cell.", "light": "Missed. All 16 energies were too low, by 0.45 eV on average (17%; DD-r²SCAN's missed by 12% and HISS's by 11%) and by up to 1.3 in ZnO, though changes over 0.2 eV within a host all had the right sign. Ten widths in GaN were within 11% on average, but their order was unreliable.", "cross_sections": "Missed badly. 30 of 44 got a value. The 16 that release under three times their relaxation energy were off by a median factor of 10, and by up to 10⁵. The other 14 were off by a median factor of about 6,000, and by up to 10¹⁰ or more, nearly all too low, as were all 7 at attractive centres.", "barriers": "Missed. The cross-sections' own had a value for only 11, which missed by 0.02 eV on average, or as much as their size. Of the 16 classical barriers on the curves, 8 were under 0.1 eV, and the rest were 0.12 to 2.3 eV. So a high barrier or a small cross-section here doesn't show that the real capture is slow."}, "known_error": "A random sample, of 69 levels of 25 defects, was repeated in HSE06 in a cell about twice as large, at one k-point. In gaps over 2 eV the levels moved by 0.3% of the gap on average, the relaxation energies by 1.5% of their mean and the barriers by 5% of theirs. In narrower gaps those were 1.3%, 7% and 27%, the last mostly in a few cases. Cross-sections typically moved under twofold, but at worst by over 10⁵ (in Ge). By the later, fuller set of those repeats, about one in nine distances between the minima, and one in seven Huang–Rhys factors, moved by 10% or more. Searching 26 crossings in all coordinates changed their barriers by about 20% of their mean, and lowered 5 by over 0.1 eV. In a small cell, VASP's HSE06 repeated 172 sums of the two relaxation energies to 0.3% of their mean in the wider gaps, and to 0.5% in the narrower. In one more it ended in another electronic state, and was 55% higher. A barrier that rests on an extended curve is rough. Searching 61 defects again, with three times the random moves, found a lower state at 7 of their 183 stable charges (4%).", "definitions": "Q is the mass-weighted distance along the straight line from the higher charge's minimum (x = 0) to the lower's (x = 1). A charge's relaxation energy is its energy at the other's structure above its own minimum. Its phonon energy is from the cell's curvature along Q about that minimum, and its Huang–Rhys factor counts the phonons in its relaxation. A barrier on the curves is the least classical energy at which the two states meet, with the carrier at its band's edge. Tunnelling or a crossing off the line can make a real activation energy far lower, and a repulsive centre's field adds to it. Marcus's is (released − λ)²/4λ, for the mean relaxation energy λ, where the two are within twofold. A capture is inverted if it releases more than the final charge's relaxation energy. Light's energies are vertical ones, between the level and that band's edge. They're given where they lie in the gap and both charges keep the carrier on the defect, and don't show that it glows. A width is at half height, for a Gaussian. It takes one vibration along the line for all those in the cell, and so is narrower than they would give wherever soft and stiff ones both take part. A cross-section is for direct capture by many phonons alone, into one final structure, and is the coefficient over √(3kT/m), with the density-of-states mass. It leaves out capture through excited or hydrogen-like states, other vibrations, Auger capture and light, so a real one can be far larger. The carrier is taken to be in its band, though many oxides trap holes by themselves. A host's atom between the sites, with an empty site beside it, has sometimes just swung aside by about 1 Å, with its bonds whole. A small v is a vacancy.", "band_gap_eV": {"HSE06": 5.3, "DD-r²SCAN": 5.59, "HISS": 6.02, "r²SCAN": 4.36}, "level_above_valence_band_eV": {"HSE06": 4.34, "DD-r²SCAN": 4.56, "HISS": 4.84, "r²SCAN": 3.83}, "distance_between_the_minima_u½Å": {"HSE06": 1.63, "DD-r²SCAN": 1.58, "HISS": 1.55, "r²SCAN": 1.48}, "longest_move_of_an_atom_Å": {"HSE06": 0.21, "DD-r²SCAN": 0.21, "HISS": 0.21, "r²SCAN": 0.2}, "states": [{"charge": 0, "net_spin_μB": 1, "structure_in_HSE06": "One Ge lies on a 4-fold site of C, with 1 N at 1.73 Å and 3 C at 1.77 to 1.79 Å. One N lies 0.34 Å from a 4-fold site of C, with 2 C at 1.43 Å and 1 Ge at 1.73 Å. Those two atoms are 1.73 Å apart.", "relaxation_energy_eV": {"HSE06": 0.71, "DD-r²SCAN": 0.71, "HISS": 0.74, "r²SCAN": 0.61}, "phonon_energy_meV": {"HSE06": 49, "DD-r²SCAN": 51, "HISS": 53, "r²SCAN": 50}, "Huang_Rhys_factor": {"HSE06": 14.0, "DD-r²SCAN": 14.0, "HISS": 14.0, "r²SCAN": 12.0}}, {"charge": -1, "net_spin_μB": 0, "structure_in_HSE06": "One Ge lies on a 4-fold site of C, with 1 N at 1.70 Å and 3 C at 1.78 to 1.85 Å. One N lies 0.53 Å from a 4-fold site of C, with 2 C at 1.37 Å and 1 Ge at 1.70 Å. Those two atoms are 1.70 Å apart.", "relaxation_energy_eV": {"HSE06": 0.5, "DD-r²SCAN": 0.49, "HISS": 0.55, "r²SCAN": 0.41}, "phonon_energy_meV": {"HSE06": 40, "DD-r²SCAN": 41, "HISS": 44, "r²SCAN": 41}, "Huang_Rhys_factor": {"HSE06": 12.0, "DD-r²SCAN": 12.0, "HISS": 13.0, "r²SCAN": 10.0}}], "electron_capture": {"reaction": "Ge_C–N_C(0) + e⁻ → Ge_C–N_C(-1)", "centre": "neutral", "energy_released_eV": {"HSE06": 0.96, "DD-r²SCAN": 1.03, "HISS": 1.18, "r²SCAN": 0.53}, "barrier_on_the_curves_eV": {"r²SCAN": 0.02}, "Marcus's_barrier_eV": {"HSE06": 0.05, "DD-r²SCAN": 0.08, "HISS": 0.11, "r²SCAN": 0.0}, "emitted_light_eV": {"HSE06": 0.46, "DD-r²SCAN": 0.53, "HISS": 0.63, "r²SCAN": 0.12}, "its_width_at_0_K_eV": {"HSE06": 0.3, "DD-r²SCAN": 0.3, "HISS": 0.34}, "absorbed_light_that_frees_the_carrier_eV": {"HSE06": 1.67, "DD-r²SCAN": 1.74, "HISS": 1.91, "r²SCAN": 1.13}, "direct_multiphonon_cross_section_at_300_K_cm²": {"HSE06": 1.4e-16, "DD-r²SCAN": 2.8e-17, "HISS": 1.8e-17, "r²SCAN": 7.4e-15}, "its_range_among_the_hybrids_in_decades": 0.9, "in_HSE06": {"coupling_eV_per_u½Å": 0.043, "coupling_taken_at": "Ge_C–N_C(-1)", "Sommerfeld_factor_at_300_K": 1.0, "coefficient_at_300_K_cm³_per_s": 2.4e-09, "cross_section_cm²": {"150 K": 1e-16, "450 K": 2.4e-16}, "its_activation_energy_near_300_K_eV": 0.03}}, "hole_capture": {"reaction": "Ge_C–N_C(-1) + h⁺ → Ge_C–N_C(0)", "centre": "attractive", "energy_released_eV": {"HSE06": 4.34, "DD-r²SCAN": 4.56, "HISS": 4.84, "r²SCAN": 3.83}, "barrier_rests_on_an_extended_curve_in": "HSE06, DD-r²SCAN, HISS and r²SCAN", "barrier_on_the_curves_eV": {"HSE06": "over 2.5", "DD-r²SCAN": "over 2.5", "HISS": "over 2.5", "r²SCAN": "over 2.5"}, "Marcus's_barrier_eV": {"HSE06": "over 2.5", "DD-r²SCAN": "over 2.5", "HISS": "over 2.5", "r²SCAN": "over 2.5"}, "emitted_light_eV": {"HSE06": 3.63, "DD-r²SCAN": 3.85, "HISS": 4.11, "r²SCAN": 3.23}, "its_width_at_0_K_eV": {"HSE06": 0.45, "DD-r²SCAN": 0.46, "HISS": 0.47, "r²SCAN": 0.42}, "absorbed_light_that_frees_the_carrier_eV": {"HSE06": 4.84, "DD-r²SCAN": 5.05, "HISS": 5.39, "r²SCAN": 4.24}, "doubts_on_the_cross_section": "In HSE06 the capture releases over three times its relaxation energy, where one vibration gives far too little, and other routes usually take over. An attractive centre often captures much faster through its hydrogen-like states.", "direct_multiphonon_cross_section_at_300_K_cm²": {"HSE06": "under 1e-24", "DD-r²SCAN": "under 1e-24", "HISS": "under 1e-24", "r²SCAN": "under 1e-24"}, "in_HSE06": {"coupling_eV_per_u½Å": 0.077, "coupling_taken_at": "Ge_C–N_C(0)", "Sommerfeld_factor_at_300_K": 16.0}}, "agreement_between_methods": {"the_level_lies": {"in the gap's upper half": "HSE06, DD-r²SCAN, HISS and r²SCAN"}, "the_lower_barrier_on_the_curves_is": {"the electron's": "HSE06, DD-r²SCAN, HISS and r²SCAN"}, "the_electron's_capture_is": {"inverted": "HSE06, DD-r²SCAN, HISS and r²SCAN"}, "the_hole's_capture_is": {"inverted": "HSE06, DD-r²SCAN, HISS and r²SCAN"}, "range_of_λ_among_the_hybrids_as_percent_of_its_mean": 7}, "atoms_in_HSE06": {"orbital_that_takes_the_carrier": "By Löwdin's projections at x = 0.5 and one k-point, which can make like atoms differ, it has 51% on C6 (mostly p) and 17% on N1 (mostly p), and 6% on the half of the atoms that is furthest from the defect.", "bonds_and_near_distances_that_change_most_Å_from_0_to_-1": ["N1–C6 2.02 → 2.20", "C5–Ge1 1.786 → 1.850", "C2–N1 1.425 → 1.373", "C1–N1 1.425 → 1.373", "C8–C2 1.586 → 1.614", "C7–C1 1.586 → 1.614", "C9–C6 1.494 → 1.520"], "columns": "atom | place at x = 0, in Å from the defect's middle | move to x = 1, in Å | moments at x = 0 and 1, in μB", "nearest_atoms": ["Ge1 | -0.44 0.60 -0.44 | 0.10 -0.01 0.10 | 0.01 0.00", "N1 | 0.44 -0.60 0.44 | -0.07 -0.18 -0.07 | 0.18 0.00", "C1 | 1.31 -1.26 -0.47 | -0.01 -0.06 -0.01 | 0.01 0.00", "C2 | -0.47 -1.26 1.31 | -0.01 -0.06 -0.01 | 0.01 0.00", "C3 | -1.47 1.64 0.57 | 0.01 0.00 0.00 | 0.00 0.00", "C4 | 0.57 1.64 -1.47 | 0.00 0.00 0.01 | 0.00 0.00", "C5 | -1.48 -0.40 -1.48 | 0.03 0.03 0.03 | 0.00 0.00", "C6 | 1.46 0.80 1.46 | -0.06 0.05 -0.06 | 0.45 0.00", "C7 | 2.19 -0.27 -1.34 | -0.01 0.00 0.01 | 0.00 0.00", "C8 | -1.34 -0.27 2.19 | 0.01 0.00 -0.01 | 0.00 0.00", "C9 | 2.22 -0.24 2.22 | -0.05 0.03 -0.05 | 0.02 0.00"]}, "curves_in_HSE06": {"columns": "x | Q in u½Å | the cell's energy in eV above its own minimum, of Ge_C–N_C(0) | of Ge_C–N_C(-1). Brackets mark a point that the curve leaves out, as one charge's electrons are changing their state there or before it, and a dash one that wasn't obtained.", "points": ["-1.82 | -2.96 | 2.572 | (3.678)", "-1.33 | -2.16 | 1.391 | 2.565", "-0.87 | -1.42 | 0.604 | 1.706", "-0.44 | -0.71 | 0.147 | 1.017", "0.00 | 0.00 | 0.000 | 0.499", "0.25 | 0.41 | 0.047 | 0.283", "0.50 | 0.81 | 0.184 | 0.127", "0.75 | 1.22 | 0.405 | 0.032", "1.00 | 1.63 | 0.706 | 0.000", "1.53 | 2.48 | 1.573 | 0.147", "2.05 | 3.34 | 2.724 | 0.617", "2.56 | 4.17 | (4.030) | 1.421", "3.07 | 4.99 | (5.403) | 2.624"]}, "host_crystal": {"primitive_cell_Å": ["0.0000 1.7799 -1.7799", "-1.7799 -1.7799 0.0000", "0.0000 1.7799 1.7799"], "supercell_matrix": [[-3, 0, 3], [-3, 0, -3], [-3, -6, -3]], "nearest_image_Å": 10.7, "means_over_directions_in_r²SCAN": {"optical_permittivity": 5.78, "static_permittivity": 5.78}, "masses_of_one_band_and_valley_in_HSE06": {"electron": {"density_of_states": 0.48, "harmonic_mean": 0.37}, "hole": {"density_of_states": 0.61, "harmonic_mean": 0.33}}}, "run_times": ["HSE06 relaxation and search for lower electronic states in our DFT code, 3 runs (216 atoms): 29 to 41 s each on one H100.", "HSE06 in our DFT code: both charges' relaxations, the points of both curves, and the searches for lower electronic states (216 atoms): 229 s on one H100.", "HSE06 relaxation of the perfect supercell, and band edges in the primitive cell, in our DFT code (216 atoms): 11 s on one H200.", "HSE06 electron–phonon couplings with the band edges in our DFT code (216 atoms): 147 s on one H100.", "DD-r²SCAN in our DFT code: both charges' relaxations, the points of both curves, and the searches for lower electronic states (216 atoms): 292 s on one H100.", "DD-r²SCAN relaxation of the perfect supercell, and band edges in the primitive cell, in our DFT code (216 atoms): 16 s on one H200.", "HISS in our DFT code: both charges' relaxations, the points of both curves, and the searches for lower electronic states (216 atoms): 267 s on one H100.", "HISS relaxation of the perfect supercell, and band edges in the primitive cell, in our DFT code (216 atoms): 32 s on one H200.", "r²SCAN in our DFT code: both charges' relaxations, the points of both curves, and the searches for lower electronic states (216 atoms): 1,323 s on 32 vCPUs (Intel Xeon 6975P-C).", "r²SCAN relaxation of the perfect supercell, and band edges in the primitive cell, in our DFT code (216 atoms): 22 s on 32 vCPUs (AMD EPYC)."]}